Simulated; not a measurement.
{"formula": "LiGaSnSe4", "space_group": "I-4", "property": "relaxed structure and formation energy", "method": {"name": "r²SCAN+rVV10", "program": "dft"}, "notes": ["A learned potential took the relaxation's first steps, and DFT finished it. No distortion of lower symmetry was looked for, except any that an order of spins or orbitals brings, so the crystal may be unstable against one.", "The values with spin–orbit coupling rest on a further run, with no atom moved. All the others leave it out.", "The hull is built from a list of measured and predicted phases of these elements, in the same method. Most of those were relaxed by a learned potential and then loosely by DFT, which in a few left the potential's cell as it was.", "The formation energy is relative to bcc Li, α-Ga, grey Sn and trigonal Se.", "Our list of phases has no other structure of this formula, so none was compared.", "The gap in r²SCAN+rVV10 is typically 20 to 30% too narrow, by our tests.", "With spin–orbit coupling a gap in r²SCAN+rVV10 is usually too narrow, so it needn't be nearer the real one than the gap without."], "values": {"formation_energy_eV_per_atom": -0.761, "energy_above_hull_meV_per_atom": 25, "cohesive_energy_eV_per_atom": 3.46, "band_gap_eV": 2.11, "gap_is_direct": false, "least_direct_gap_eV": 2.13, "density_g_per_cm3": 4.65, "volume_Å3_per_atom": 26.07, "magnetic_order": "none", "formation_energy_with_spin_orbit_eV_per_atom": -0.759, "band_gap_with_spin_orbit_eV": 1.99, "least_direct_gap_with_spin_orbit_eV": 1.99, "dimensions_of_bonding": 3, "is_polar": false, "nearest_neighbours_Å": {"Ga–Se": 2.41, "Sn–Se": 2.54, "Li–Se": 2.55}, "neighbours": {"Li": "4 Se at 2.55 Å [LiSe₄ tetrahedron]", "Ga": "4 Se at 2.41 Å [GaSe₄ tetrahedron, angles 104 to 121°]", "Sn": "4 Se at 2.54 Å [SnSe₄ tetrahedron]", "Se": "1 Ga at 2.41 Å, 1 Sn at 2.54 Å and 1 Li at 2.55 Å"}, "shortest_distances_of_other_pairs_Å": {"Li–Ga": 3.97, "Ga–Sn": 3.97}, "lowest_mixture_of_other_formulas": [{"formula": "LiGaSe2", "space_group": "I-42d", "share_of_atoms": 0.571, "formation_energy_eV_per_atom": -1.042, "structure_is_by_analogy": true}, {"formula": "SnSe2", "space_group": "P-3m1", "share_of_atoms": 0.429, "formation_energy_eV_per_atom": -0.443, "structure_is_from": "the Materials Project"}], "energy_above_that_mixture_meV_per_atom": 25}, "structure": {"cell": {"a": 5.821, "c": 10.772}, "sites": [["Li", "2a", 0, 0, 0], ["Ga", "2c", 0, 0.5, 0.25], ["Sn", "2b", 0, 0, 0.5], ["Se", "8g", 0.245, 0.2547, 0.639]], "relaxed_in": "r²SCAN+rVV10", "before_relaxation": {"source": "a calculated one, made by putting other elements into a structure from the Materials Project or the Crystallography Open Database and relaxing it with the learned potential PET-OMat", "space_group": "I-4", "cell": {"a": 5.977, "c": 10.88}, "sites": [["Li", "2a", 0, 0, 0], ["Ga", "2c", 0, 0.5, 0.25], ["Sn", "2b", 0, 0, 0.5], ["Se", "8g", 0.2459, 0.2494, 0.6383]]}}, "notes_on_the_results": {"notes": ["Through its 4 Se, Li shares corners with 4 Ga and 4 Sn. Through its 4 Se, Ga shares corners with 4 Li and 4 Sn. Through its 4 Se, Sn shares corners with 4 Li and 4 Ga.", "The LiGaSe₂ in the mixture lies 2 meV per atom below a measured form, which is in space group Pna2_1 (COD 1531591).", "No moments survive from a start with parallel spins.", "The band gap is indirect, from a point near k = (0.07, 0.03, 0.06) to Γ. At their nearest, the two edges' k-points lie 0.09 Å⁻¹ apart. The least direct gap lies at Γ. Here k is in the reciprocal axes of the conventional cell."], "on_the_method": {"known_error": "On compounds with a large volume per atom in our tests, it missed measured formation enthalpies by 0.06 eV per atom and volumes by 1.7% on average. Its competing phases and elements may have used any of our builds. Put on one zero, their energies agreed within 0.13 meV per atom in nine of ten, but about one magnetic run in fifty ended in another state."}}, "run_times": {"relaxation_and_ground_state": ["The learned potential PET-MAD, first guess at the structure, which DFT may not use (7 atoms): 10 s on 4 vCPUs (Intel Xeon).", "r²SCAN+rVV10 single point, 3 runs (7 atoms): from 3 s (32 k-points) to 11 s (200 k-points) on 4 vCPUs, summing to 21 s.", "r²SCAN+rVV10 relaxation (7 atoms, 4×4×4 k-mesh, 6 steps): 41 s on 4 vCPUs (Intel Xeon Platinum 8175M).", "r²SCAN+rVV10 single point with band energies, 4 runs (7 atoms, 4×4×4 k-mesh): from 7 s (bands at 18 k-points) to 11 s (bands at 30 k-points) on 4 vCPUs, summing to 35 s.", "r²SCAN+rVV10+SOC single point with band energies, 2 runs (7 atoms, 32 k-points): 15 s (bands at 9 k-points) and 25 s (with a search for the band edges over many further k-points) on 4 vCPUs (Intel Xeon 6975P-C).", "Together these used 9.8 vCPU-minutes."]}}